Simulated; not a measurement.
{"formula": "Zr3NiRhIrAl3", "space_group": "P-6", "property": "optical response and colour of a metal", "method": {"name": "r²SCAN", "program": "dft", "known_error": "In our tests on 21 metals, its reflectance near 633 nm missed the measured one by 4 percentage points in the median, but by 19 to 28 in copper, TiN and AuAl₂, and in an earlier test by 38 in VN."}, "notes": ["The spectrum is that of independent particles, without local fields or spin–orbit coupling. The free electrons' damping isn't calculated, but taken as 0.1 eV. The transitions between bands are smeared by 0.1 eV, and their lifetimes, which would smooth peaks and dips, are left out.", "A reflectance is a flat surface's at normal incidence, and the colour is that of its mirror reflection in daylight. They and ε are means over polarisations. The film is free-standing and has that mean ε, and the sunlight is AM1.5G. The sphere is far smaller than the wavelength, and a value for a range is a mean over photon energy. The dip is the lowest clear local minimum from 390 to 750 nm, and its place is only rough.", "The lowest plasmon is taken as the first energy at which ε₁ rises through zero with an ε₂ under 2, or under 5 if that zero is sharp. The strongest peak of energy loss can lie far higher. Over 8 eV ε₁ often grazes zero, so the plasmon can be many eV wide, and another zero could have counted. Its energy hasn't been tested against measurement."], "values": {"unscreened_plasma_energy_of_free_electrons_eV": 3.38, "least_unscreened_plasma_energy_over_polarisations_eV": 1.79, "polarisation_of_plasmon_and_onset": "along c", "lowest_plasmon_eV": 16.62, "interband_onset_eV": null, "reflectance_percent": {"450 nm": 53, "550 nm": 60, "633 nm": 54, "650 nm": 55}, "permittivity_at_633_nm": {"ε1": 5.7, "ε2": 25}, "dip_in_reflectance": {"wavelength_nm": 620, "reflectance_percent": 54}, "interband_ε2": {"0.5 eV": 54, "0.75 eV": 24, "1 eV": 26, "1.25 eV": 36, "1.5 eV": 35, "2 eV": 25, "3 eV": 15, "5 eV": 10}, "colour_CIELAB": {"L*": 81, "a*": -5, "b*": 5, "C*": 7}, "sunlight_absorbed_by_an_opaque_piece_percent": 42, "daylight_through_a_10_nm_film_percent": 16, "width_of_hyperbolic_range_eV": 0.0, "absorption_of_a_small_sphere_in_water_um2_per_um3": {"400 to 700 nm": 13, "700 to 1350 nm": 4.1}, "mean_interband_ε2_from_800_to_2500_nm": 32}, "structure": {"cell": {"a": 7.099, "c": 3.458}, "sites": [["Zr", "3j", 0.4053, 0.0001, 0], ["Ni", "1a", 0, 0, 0], ["Rh", "1d", "1/3", "2/3", 0.5], ["Ir", "1f", "2/3", "1/3", 0.5], ["Al", "3k", -0.0001, 0.7544, 0.5]], "relaxed_in": "r²SCAN", "starting_structure": "a calculated one from the Open Quantum Materials Database"}, "ground_state": {"method": "r²SCAN", "program": "dft", "energy_above_hull_meV_per_atom": 9, "magnetic_order": "none"}, "notes_on_the_results": {"notes": ["The free electrons' plasma energy is 3.38 eV (1.8 across c and 5.3 along c). The plasmon is given for light polarised along c, where the crystal conducts best. That polarisation's ε₁ first rises through zero at 1.08 eV, but with an ε₂ of 18 that is too damped to count as a plasmon. The lowest zero that is sharp, or has little loss, is the plasmon at 16.62 eV.", "Up to 8 eV, the mean ε₂ of the transitions between bands has a local peak of 41 at 1.4 eV. For light polarised along c, the ε₂ of the transitions between bands is already over 1 at 0.3 eV, the lowest energy that is looked at, so no onset is given. A clear window, in which it stays under 1 just above the plasmon, is looked for only where the plasmon lies under 5 eV.", "At 633 nm, depending on the polarisation, it reflects 55% across c and 52% along c, a contrast of 3 points.", "The absorption of a small sphere of it in water has no strong, clear peak between 0.5 and 5 eV, but rises to 53 μm² per μm³ by 5 eV. The sphere's plasmon needs ε₁ near −3.5 and a small ε₂.", "From 0.3 eV, the lowest energy that is looked at, to 1.08 eV, ε₁ is negative for one polarisation and positive for another, and that is the widest of several such stretches. But to count as hyperbolic it has to be larger in size than ε₂ in both, and no such range is 0.05 eV wide. Within that stretch it comes nearest at 0.80 eV, where ε is 24 + 32i across c and −27 + 17i along c."]}, "run_times": {"this_property": ["r²SCAN single point with independent-particle optics (9 atoms, 468 k-points, 127 bands, k·p interpolation between the k-points): 95 s on 4 vCPUs (AMD EPYC)."]}}